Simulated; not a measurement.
{"formula": "CrW2Se4S2", "space_group": "Pc", "property": "electric field gradients and quadrupole couplings", "method": {"name": "r²SCAN+rVV10", "program": "dft", "known_error": "In our tests on 74 crystals, none a known magnet or with a U, 83 quadrupole couplings lay typically 10% from the measured ones, but small ones can be far off, and in four salts with nearly degenerate d orbitals Fe's Mössbauer splittings were mostly 1.6 to 3 times too large."}, "notes": ["The gradients are for atoms at rest. Vzz is the tensor's principal value of largest size. A coupling is the size of eQVzz/h, for the isotope's tabulated quadrupole moment Q (Stone, IAEA, INDC(NDS)-0833, 2021). A site's number counts its element's sites in the structure's order.", "Spin–orbit coupling is left out, which can move the gradients at and beside W. In our tests it moved some heavy elements' by next to nothing, and Bi's in Bi₂Se₃ by over half.", "We haven't compared a gradient at W1 and W2 with measurement, so the known error doesn't cover it.", "The gradients are those of the magnetic state, whose order, uneven filling of the orbitals or slight distortion can give a site a gradient or an asymmetry that the structure's symmetry forbids. Where it makes a site's atoms differ, the largest is given. An NQR line leaves out the hyperfine field of that order, which would split it.", "The remaining notes are on the crystal's structure and ground state.", "Without a U, r²SCAN+rVV10 can turn an insulating sulfide or selenide with moments into a metal, as r²SCAN did GaV₄S₈ in our tests, though most such metals had no gap in HSE06 either.", "r²SCAN+rVV10 can give a metal moments that are too large, or that the real one lacks, and can choose the wrong order."], "values": {"sites": {"Cr": {"Vzz_1e21_V_per_m2": -4.83, "asymmetry": 0.68, "isotope": "53Cr", "quadrupole_coupling_size_MHz": 17.5, "highest_NQR_line_MHz": 9.41}, "W1": {"Vzz_1e21_V_per_m2": -15.6, "asymmetry": 0.01}, "W2": {"Vzz_1e21_V_per_m2": -15.9, "asymmetry": 0.01}, "Se1": {"Vzz_1e21_V_per_m2": -7.47, "asymmetry": 0.0}, "Se2": {"Vzz_1e21_V_per_m2": -7.52, "asymmetry": 0.0}, "Se3": {"Vzz_1e21_V_per_m2": -7.53, "asymmetry": 0.0}, "Se4": {"Vzz_1e21_V_per_m2": -7.73, "asymmetry": 0.0}, "S1": {"Vzz_1e21_V_per_m2": -5.18, "asymmetry": 0.11, "Vzz_axis": "at 52° to its shortest bond (to Cr)", "isotope": "33S", "quadrupole_coupling_size_MHz": 8.69, "highest_NQR_line_MHz": 4.35}, "S2": {"Vzz_1e21_V_per_m2": -5.15, "asymmetry": 0.12, "Vzz_axis": "along a", "isotope": "33S", "quadrupole_coupling_size_MHz": 8.64, "highest_NQR_line_MHz": 4.33}}}, "structure": {"cell": {"a": 19.093, "b": 3.265, "c": 5.65, "beta": 95.67}, "sites": [["Cr", "2a", 0, 0.2468, 0], ["W", "2a", 0.326, 0.25, 0.7767], ["W", "2a", 0.672, 0.25, 0.5588], ["Se", "2a", 0.2377, 0.2499, 0.4138], ["Se", "2a", 0.4142, 0.25, 0.4727], ["Se", "2a", 0.5838, 0.25, 0.8627], ["Se", "2a", 0.7604, 0.2499, 0.9217], ["S", "2a", 0.0747, 0.2537, 0.6917], ["S", "2a", 0.9252, 0.2535, 0.6417]], "relaxed_in": "r²SCAN+rVV10", "starting_structure": "a calculated one from the Alexandria database"}, "ground_state": {"method": "r²SCAN+rVV10", "program": "dft", "energy_above_hull_meV_per_atom": 111, "magnetic_order": "antiferromagnetic"}, "notes_on_the_results": {"notes": ["By Löwdin's projections, S1's p orbital along the axis of Vzz holds 1.56 electrons, and the two across it 1.44 each on average; S2's p orbital along the axis of Vzz holds 1.57 electrons, and the two across it 1.44 each on average. These counts move charge from anions to cations, so they compare only between sites with like neighbours, and to about 0.03 electron. In our tests an imbalance of under 0.2 electron followed the gradient poorly.", "At Cr, W1, W2, Se1, Se2, Se3 and Se4, a coarser mesh of k-points may change the gradient by up to a quarter, or by 0.04 × 10²¹ V/m² where it is small.", "The remaining notes are on the crystal's structure and ground state.", "The crystal's structure is within 0.1 Å of space group R3m.", "The crystal's relaxation began in space group P3m1 with 9 atoms in the primitive cell, and didn't keep that symmetry.", "The ground state's Fermi level lies about 0.7 eV below a gap of about 0.6 eV, with 4 holes between them for every 36 atoms."]}, "run_times": {"this_property": ["r²SCAN+rVV10 single point with electric field gradients, 2 runs (36 atoms, spin-polarised): 4.3 min (80 k-points) and 6.9 min (140 k-points) on 16 vCPUs (AMD EPYC).", "r²SCAN+rVV10 single point (36 atoms, 256 k-points, spin-polarised): 27 min on 16 vCPUs (AMD EPYC).", "Together these used 10 vCPU-hours."]}}